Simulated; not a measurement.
{"formula": "YMn9Fe3", "space_group": "C2/m", "property": "magnetic ground state among collinear orders", "method": {"name": "r²SCAN", "program": "dft", "known_error": "On metals of V to Ni other than oxides and halides in our tests, it told rightly whether a magnet has a net moment or is an antiferromagnet in 82 of 96, made strong magnets' net moments 14% too large on average, and gave moments to 13 of 22 that have no magnetic order. Its competing phases and elements may have used any of our builds. Put on one zero, their energies agreed within 0.13 meV per atom in nine of ten, but about one magnetic run in fifty ended in another state."}, "notes": ["The moments are spins alone, and a site's is that within a sphere whose radius is about 0.4 of its atom's shortest bond.", "A label such as Mn1 counts that element's sites, in the structure's order.", "The polarisation is averaged over about 0.1 eV.", "Moments that are too large can reverse the polarisation's sign, as they do in iron.", "r²SCAN puts the magnetic metals Cr, Fe and Co too low in energy beside many of their compounds, so one that has been made can seem unstable, most of all where that element is among its competing phases.", "In our tests r²SCAN made most magnetic metals' net moments too large, a few by over half. A weak moment can be several times too large, and even a large one may not be real.", "r²SCAN's large moments on Mn made several metals' volumes over 5% too large in our tests."], "caution": "Some of these results are doubtful; see the notes after them.", "values": {"magnetic_order": "ferrimagnetic", "kind_of_order_is_decided_in_this_method": false, "net_moment_μB_per_formula_unit": 1.18, "magnetisation_T": 0.073, "site_moments_μB": {"Y": -0.06, "Mn1": -3.09, "Mn2": 3.32, "Mn3": -3.65, "Fe1": 1.87, "Fe2": 1.98}, "spin_polarisation_at_fermi_level_percent": 11, "list_of_orders": [{"order": "spins opposed in none of the Fe1–Mn1 pairs at 2.42 Å, half of the Fe2–Mn2 pairs at 2.52 Å and half of the Mn3–Mn3 pairs at 2.57 Å", "energy_meV_per_magnetic_atom": -224}, {"order": "spins opposed in none of the Fe1–Mn1 pairs at 2.42 Å, half of the Fe2–Mn2 pairs at 2.52 Å and all of the Mn3–Mn3 pairs at 2.57 Å (2.4 μB on Fe)", "energy_meV_per_magnetic_atom": -220}, {"order": "the ground state's order (spins opposed in all of the Fe1–Mn1 pairs at 2.42 Å, none of the Fe2–Mn2 pairs at 2.52 Å and none of the Mn3–Mn3 pairs at 2.57 Å)", "energy_meV_per_magnetic_atom": -214}, {"order": "Fe opposed to Mn (spins opposed in all of the Fe1–Mn1 pairs at 2.42 Å, all of the Fe2–Mn2 pairs at 2.52 Å and none of the Mn3–Mn3 pairs at 2.57 Å)", "energy_meV_per_magnetic_atom": -31}, {"order": "parallel spins (2.5 μB on Fe)", "energy_meV_per_magnetic_atom": 0}]}, "structure": {"cell": {"a": 4.787, "b": 12.633, "c": 6.691, "beta": 110.66}, "sites": [["Y", "2a", 0, 0, 0], ["Mn", "2d", 0, 0.5, 0.5], ["Mn", "8j", 0.1113, 0.3825, 0.2293], ["Mn", "8j", 0.1649, 0.1792, 0.348], ["Fe", "2c", 0, 0, 0.5], ["Fe", "4e", 0.25, 0.25, 0]], "relaxed_in": "r²SCAN", "starting_structure": "a calculated one from the Alexandria database"}, "ground_state": {"method": "r²SCAN", "program": "dft", "energy_above_hull_meV_per_atom": 74}, "notes_on_the_results": {"notes": ["By their coarse meshes of k-points, the list's energies can be several meV off.", "The magnetic order is undecided, since the lowest states are too close to rank with confidence. One of them has a net moment of 5.6 μB per formula unit, and the values are for another. Spins are opposed in all of the Fe1–Mn1 pairs at 2.39 Å and in none of the Fe2–Fe2 pairs at 2.39 Å.", "This is the lowest state found from 90 collinear starts. The list's distances and energies, per Mn or Fe atom, are from rougher runs with fewer k-points, on one structure close to the final one. With the two compared states relaxed and with the full k-points, this state lies 102 meV per Mn or Fe atom below the state that parallel spins led to. The order that is lowest in the list ends 0.7 meV per Mn or Fe atom above this one. Some spins of a parallel start turned over by themselves, so there is no relaxed parallel state to compare with. The list leaves out further states, from −210 up.", "By our own fit to the orders' energies, the couplings compete. So a non-collinear order, which this search leaves out, may be lower."]}}